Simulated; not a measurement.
{"formula": "HgAsP", "space_group": "R3m", "property": "surface energy and band edges", "of": {"face": "(0 0 0 1)", "terminations": ["Hg, with As at 3.13 Å beneath it as cut", "P, with As at 1.31 Å beneath it as cut"]}, "method": {"name": "r²SCAN+rVV10 on a slab", "program": "dft"}, "notes": ["The cut breaks no bond between nearest neighbours.", "The slab's two sides differ, so its energy and stress are their means, and any pair of numbers is in the order of the terminations.", "The slab is bare and stoichiometric. A learned potential (PET-OMat) chose its cut.", "The values leave out spin–orbit coupling.", "The remaining notes are on the crystal's structure and ground state.", "Without spin–orbit coupling, a narrow gap in r²SCAN+rVV10 of a compound of Sb, Te, Hg or Tl can be too wide as well as too narrow."], "caution": "Some of these results are doubtful; see the notes after them.", "structure": {"cell": {"a": 3.414, "c": 22.035}, "sites": [["Hg", "3a", 0, 0, 0], ["As", "3a", 0, 0, 0.4755], ["P", "3a", 0, 0, 0.2016]], "relaxed_in": "r²SCAN+rVV10", "starting_structure": "a calculated one from the Alexandria database", "slab": {"atoms": 9, "thickness_A": 22.0, "surface_cell": {"a": 3.41, "b": 3.41, "gamma": 120.0}}}, "values": {"mean_surface_energy_J_per_m2": null, "ionisation_energy_eV": null, "electron_affinity_eV": null}, "ground_state": {"method": "r²SCAN+rVV10", "program": "dft", "energy_above_hull_meV_per_atom": 62, "magnetic_order": "none"}, "notes_on_the_results": {"notes": ["As cut, the slab has an electric field inside, from a polar cut or from charge that passes between its sides, and it wasn't relaxed. Another termination of this face needn't have one. Such a field tilts a slab's levels, and makes its energy depend on its thickness. So its figures are unreliable, and none is given as a value."], "on_the_method": {"known_error": "None applies, since it gives no value."}}, "run_times": {"this_property": ["The learned potential PET-OMat, first guess at the structure, which DFT may not use (3 atoms): 9 s on 4 vCPUs (AMD EPYC).", "The learned potential PET-OMat, screening and relaxations of candidate slabs (at most 128 atoms, 12 faces): 2.0 min on 16 vCPUs (AMD EPYC).", "r²SCAN+rVV10 single point, 3 runs: from 9 s (3 atoms, 405 k-points) to 15 s (9 atoms, 81 k-points, cell with vacuum) on 4 vCPUs (Intel Xeon), summing to 36 s.", "r²SCAN+rVV10 single point with band energies, 2 runs (3 atoms, bands at 1 k-point): 6 s (432 k-points) and 8 s (256 k-points) on 4 vCPUs (Intel Xeon).", "HSE06 single point with band energies (3 atoms, 256 k-points, bands at 4 k-points): 14 s on 16 vCPUs (AMD EPYC).", "Together these used 40 vCPU-minutes.", "These runs were for 2 cuts of its faces together."]}}